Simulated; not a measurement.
{"film": "amorphous In–Ga–Zn oxide (In:Ga:Zn = 4:2:3)", "defect": "one added H", "series": "Added H atoms in amorphous In–Ga–Zn oxide (In:Ga:Zn = 4:2:3), from site to site", "method": "Plane-wave PAW DFT in our DFT code, at the one k-point (¼, ¼, ¼) and at the film's own fixed lattice. r²SCAN found the structures, with the middle of a smooth cutoff at 330 eV in the searches and then at 540 eV. HSE06, DD-PBE0 and HISS are single points at those structures, at 510 eV. DD-PBE0 has 1/ε∞ = 0.267 of exact exchange, by the film's calculated ε∞, and HISS is a double range-separated hybrid. An even number of electrons was relaxed without spin, and then tested for a lower magnetic state in r²SCAN, but in the hybrids only at saddles with a narrow gap. \"HSE06, relaxed\" is no single point, but has each structure converged again in HSE06. At each charge DFT relaxed starting structures about the site, and for a full shell that stayed there a learned potential proposed more. The lowest form at the site was taken, which needn't be the lowest in the cell. Where hops were searched, it then settled, step by step, into any lower minimum that it reaches with its electrons kept, either over less than 0.2 eV or, if that minimum is no hop away, by a way no higher than its lowest hop. Values are for the settled form unless they say otherwise. H was searched throughout one sphere, of radius 3.5 Å about an O, so its forms lie at different places. At +1 it's a hydroxyl. At −1 it was searched as H⁻ on metal, and separately as a hydroxyl beside two electrons that metals trap within 4.2 Å of the H, and a level takes the lower of those in each method unless it says otherwise. That second search mostly began by drawing two metals together as the O between them made way. It had no learned potential, hops or settling, so how fast its form arises is unknown, and charge 0 wasn't started from it. A formation energy has the Fermi level at the conduction edge, counts O from ½O₂ and H from ½H₂ at rest, and has Kumagai and Oba's correction for a charge's images. A level (q/q′) is the Fermi level at which those charges tie. Levels are counted from the same method's conduction edge in the perfect cell, with its atoms at rest, so a negative one is in the gap and a positive one in the band. That edge is at Γ, from a 2×2×2 mesh. Electrons that spread over more than a quarter of the atoms are the band's, and give no value. Atoms' shares and charges, lengths and harmonic wavenumbers are r²SCAN's. A free energy adds the ideal gas and three modes for each atom that comes or goes, and no other change in the film's vibrations or edges. To see whether the glass itself had relaxed, each full shell's form was undone, with any missing O put back in the best of up to 25 holes. A form one hop away wasn't, and may include such a gain. It's the end of one of the lowest few hops, and others may end lower. In, Ga and Zn count as bonded to O within 2.65, 2.35 and 2.5 Å, and to H within 2.45, 2.2 and 2.25. A bond to O is broken or made if it passes that by 0.15 Å on both sides. Coordinates are in Å from the O, the vacant site, the H or the middle of two H.", "film's_making": "The film is modelled by 6 cubic, periodic and stoichiometric cells of 168 atoms, with no surface and no hydrogen of their own. A learned potential cooled each from a melt, at 10 K/ps from 1,900 to 700 K, at no pressure. 2 more of this film's cells were dropped for beginning to crystallise. r²SCAN relaxed the cells to zero pressure, though a cube keeps a shear stress of about 1 GPa, and aged them: it put a vacancy (neutral, and +2) or a proton at each O, or a hydride beside each metal atom, relaxed, undid that and relaxed again, and kept any form that was over 0.04 eV lower with no O–O or metal–metal bond. A wider search can still find lower ones. A sputtered or ALD film isn't made so, and its structure may differ.", "known_errors": "At 34 sites r²SCAN's search was repeated with twice the effort and another seed. Of their 60 forms, 49 kept their energy within 0.05 eV. Seven came out lower, by up to 0.4 eV (about 30% of r²SCAN's gap), and four higher, by up to 0.75. Forms in five compositions were relaxed again in cells eight times as large, in r²SCAN at the lower cutoff and with no new search. Some bare vacancies then gave their electrons to the band, and fell by 0.4 to 1.5 eV (30% of r²SCAN's gap or more), so the small cell can hold forms that a film wouldn't. They were all three neutral ones whose filled level lay within 0.3 eV of the conduction edge, three of 13 from there to 0.7, and seven of nine at +1 within 0.6, but none of 13 deeper forms. With electrons kept at the defect, 39 levels moved by 0.05 eV (root mean square; 4% of that gap), and 81 formation energies by 0.06, but 20 others, in which more than five atoms move over 0.5 Å, by 0.18 (15%). At the same structures, 16 r²SCAN levels differed in VASP by 0.04 eV, and 40 formation energies by 0.07 (root mean squares; 3 and 5% of the gap). From each method's conduction edge, 29 levels lay on average 0.57 eV higher in r²SCAN than in the RPA with G₀W₀'s edge, and 0.40 higher in HSE06 (19 and 14% of G₀W₀'s gap). DD-PBE0's and HISS's differed from the RPA's by 2 and 5% of it (root mean squares), though their gaps are 17% wider. Those tests were made before the hydroxyl was searched at −1. With about twice the starts its energy stayed within 0.05 eV at 17 of 24 sites, fell at six, by up to 0.3 eV (about 25% of r²SCAN's gap), and rose at one, by 0.4. A site then also starts from the whole cell's other minima, which lowered about one in eight, by a median of 0.3 eV and up to 1.2. Others may be missed by as much. In cells eight times as large, 20 forms with two electrons trapped beside one H were relaxed again too. Five of the nine whose filled level lay over r²SCAN's conduction edge or within 0.3 eV of it gave them to the band, but none of 11 deeper ones. With their electrons kept, their levels moved by 0.05 eV (root mean square; 3% of r²SCAN's gap). With the hydroxyl, 13 r²SCAN levels differed in VASP by 0.02 eV (2% of the gap), and 11 lay on average 0.57 eV over the RPA's, HSE06's 0.36 over, DD-PBE0's 0.04 under and HISS's 0.06 over (19, 12, 1 and 2% of G₀W₀'s gap). The correction for images puts its whole charge at the H, which by a model of two point charges lowers its level by about 0.02 eV.", "lab_check": "We found no measured thermodynamic level or formation energy of this defect in an amorphous film, so those and their trends with composition are unchecked. r²SCAN and HSE06 make H a shallow donor in crystalline ZnO, In₂O₃ and β-Ga₂O₃, as H or muonium is observed to be, while DD-PBE0 and HISS put its (+1/−1) level 0.3 eV under β-Ga₂O₃'s conduction edge. In dense amorphous InGaZnO₄ each method makes the lowest H⁺ stabler than the lowest H⁻ up to the conduction edge, in all eight cells, and in HSE06 no neutral atom was stable at any of 58 sites, as measured carriers and muons imply. A hydroxyl beside two trapped electrons, which was searched after that check, is stabler than the cell's lowest H⁺ at the edge in one of them in DD-PBE0 and HISS, and in none in r²SCAN or HSE06. With no bar set, H⁻'s filled level there (at the 50 or so sites where it stood out from the valence band) was on average 27% shallower in HSE06 than a measured state that grows with H but may be OH's, and 3 to 6% deeper in HISS and DD-PBE0. Five of hydrogen's harmonic wavenumbers in crystalline ZnO and In₂O₃ were 5.3% from measured ones in r²SCAN (root mean square, with the stretches' anharmonicity taken out), which just misses our bar of 5%. HSE06's gap of amorphous InGaZnO₄ is 21% under measured ones, and DD-PBE0's and HISS's are 8 to 9% over.", "cell": {"atoms": "In32 Ga16 Zn24 O96", "side_Å": 13.03, "film's_density_g/cm³": 6.04}, "site": "cell 6, site 152, an O that was chosen at random, apart from its cell's others", "cell's_gap_eV": {"r²SCAN": 1.01, "HSE06": 2.14, "DD-PBE0": 3.0, "HISS": 3.04, "HSE06, relaxed": 2.21}, "calculated_static_permittivity_in_the_correction": 13.1, "charges": [{"charge": "+1", "starting_structures": "57, of which 7 went to another place or bonding", "hydrogen_is": "a hydroxyl", "hydrogen": [{"nearest_O_Å": 0.978, "next_O_Å": 2.08, "between_those_O_Å": 2.76, "nearest_O's_metals": "In at 2.15 Å (5 O), In at 2.34 Å (6 O), In at 2.52 Å (5 O)", "Bader_charge_e": 0.6}], "from_the_chosen_site_Å": 3.37, "film's_change": {"furthest_move": "O by 0.41 Å", "bonds_made": "1 Ga–O"}, "atoms_within_3.5_Å_xyz": "H 0.00 0.00 0.00; O 0.05 0.41 -0.89; O 0.40 0.99 1.79; O 0.04 -2.18 1.03; In 0.22 2.54 0.44; In -1.86 0.97 -1.71; In 2.25 0.61 -1.63; In 0.90 -2.66 -0.77; Ga -1.71 -2.07 1.45; Zn 2.25 0.69 2.05; O 1.93 -1.42 -2.15; O 1.99 2.50 -0.63; O 3.25 0.14 0.42; O -1.38 2.99 -0.82; O -1.95 -0.76 2.69", "H's_wavenumbers_cm⁻¹": [3520, 989, 663], "formation_energy_eV": {"r²SCAN": -0.89, "HSE06": -0.71, "DD-PBE0": -0.35, "HISS": -0.38, "HSE06, relaxed": -0.64}, "of_which_the_images'_correction_in_r²SCAN_eV": 0.11}, {"charge": "0", "searched_without": "any start from the hydroxyl beside trapped electrons, which with one electron may be a form too, and the lowest", "starting_structures": "2, of which 1 trapped their charge elsewhere in the film and 1 gave electrons to the conduction band", "no_form": "r²SCAN found none here, and the hybrids weren't tried."}, {"charge": "−1", "searched_as": "H⁻ on metal", "starting_structures": "45, of which 14 went to another place or bonding and 8 gave electrons to the conduction band", "hydrogen_is": "H on metal", "hydrogen": [{"nearest_O_Å": 2.644, "its_metals": "In at 2.00 Å (4 O), In at 2.01 Å (5 O), In at 2.32 Å (4 O)", "Bader_charge_e": -0.5}], "from_the_chosen_site_Å": 3.01, "film's_change": {"furthest_move": "O by 2.18 Å", "move_over_0.5_Å": "2 O", "bonds_broken": "2 In–O", "bonds_made": "3 In–O and 1 Zn–O"}, "atoms_within_3.5_Å_xyz": "H 0.00 0.00 0.00; In -0.89 1.59 -0.82; In 1.60 -1.19 -0.22; In -0.88 -0.83 1.98; O 0.48 -2.22 1.35; O 2.53 0.83 0.45; O 0.64 2.62 0.24; O -1.83 0.25 -2.06; O 0.17 -2.50 -1.38; O -2.69 -0.43 1.13; Zn -1.36 -1.57 -2.21; Zn 1.55 1.59 2.07; O 0.14 0.65 3.00; O -2.35 2.24 0.50; O 2.59 -0.91 -1.99; Ga 2.38 2.39 -0.57", "H's_wavenumbers_cm⁻¹": [1262, 791, 674], "formation_energy_eV": {"r²SCAN": 1.22, "HSE06": 1.07, "DD-PBE0": 0.7, "HISS": 0.71, "HSE06, relaxed": 1.05}, "of_which_the_images'_correction_in_r²SCAN_eV": 0.12, "to_add_for_a_free_energy_eV": {"for its H, against 0.05 bar of H₂": {"100 °C": 0.28}}}, {"charge": "−1", "searched_as": "a hydroxyl beside two trapped electrons", "starting_structures": "99, of which 14 went to another place or bonding, 49 gave electrons to the conduction band and 2 trapped their charge elsewhere in the film", "hydrogen_is": "a hydroxyl", "hydrogen": [{"nearest_O_Å": 0.984, "next_O_Å": 1.78, "between_those_O_Å": 2.59, "nearest_O's_metals": "In at 2.24 Å (5 O), In at 2.26 Å (6 O), In at 2.32 Å (6 O)", "Bader_charge_e": 0.59}], "trapped_electrons": {"of_the_highest_filled_level": "In with 5 O has 22% (and gains 0.74 e), In with 4 O has 11% (and gains 0.29 e)", "closest_of_those_metals": "In–In at 3.07 Å, against 3.85 in the perfect film"}, "from_the_chosen_site_Å": 3.3, "film's_change": {"furthest_move": "O by 2.28 Å", "move_over_0.5_Å": "8 O, 5 Zn, 1 Ga and 2 In", "bonds_broken": "5 In–O, 1 Ga–O and 4 Zn–O", "bonds_made": "7 In–O, 1 Ga–O and 2 Zn–O"}, "atoms_within_3.5_Å_xyz": "H 0.00 0.00 0.00; O -0.17 0.86 0.45; O -0.55 -1.69 0.16; In -1.05 -0.65 1.98; O 1.81 -0.73 -1.56; Zn 0.24 -2.01 -1.54; In -1.88 1.71 -0.73; Zn 1.24 1.17 -2.27; In 2.86 -0.18 0.17; O -0.55 1.70 -2.38; In 1.22 2.59 0.91; O -2.83 0.20 1.05; O 2.33 1.94 -0.84; O 2.52 1.11 1.79; O 0.86 -0.83 3.10; O -3.02 -0.02 -1.74", "H's_wavenumbers_cm⁻¹": [3355, 947, 845], "trapped_electrons'_Kohn–Sham_level_eV": {"r²SCAN": -0.36, "HSE06": -0.95, "DD-PBE0": -1.72, "HISS": -1.44, "HSE06, relaxed": -1.02}, "formation_energy_eV": {"r²SCAN": 0.88, "HSE06": 0.7, "DD-PBE0": 0.35, "HISS": 0.53, "HSE06, relaxed": 0.67}, "of_which_the_images'_correction_in_r²SCAN_eV": 0.04, "relaxed_at_+1,_in_r²SCAN_at_the_lower_cutoff": {"over_the_form_given_at_+1_eV": 0.38, "film's_furthest_atom_from_its_first_place_Å": 1.51}}], "level_(+1/−1)_from_the_conduction_edge_eV": {"r²SCAN": 0.89, "HSE06": 0.71, "DD-PBE0": 0.35, "HISS": 0.45, "HSE06, relaxed": 0.65}, "that_level_with_each_form_at_−1_eV": {"searched as H⁻ on metal": {"r²SCAN": 1.05, "HSE06": 0.89, "DD-PBE0": 0.52, "HISS": 0.55, "HSE06, relaxed": 0.84}, "searched as a hydroxyl beside two trapped electrons": {"r²SCAN": 0.89, "HSE06": 0.71, "DD-PBE0": 0.35, "HISS": 0.45, "HSE06, relaxed": 0.65}}, "stable_charge_at_the_conduction_edge,_before_any_hop": {"r²SCAN": "+1", "HSE06": "+1", "DD-PBE0": "+1", "HISS": "+1", "HSE06, relaxed": "+1"}, "those_methods_agree_on_it": true, "notes": ["In the first form at −1, the film doesn't go back once the defect is undone, but in r²SCAN stays 0.81 eV over where it began.", "In the second form at −1, the film doesn't go back once the defect is undone, but in r²SCAN stays 0.90 eV over where it began."], "note_on_the_runs": "A run of rough relaxations has up to four, with the time of all and the steps of the longest.", "run_times": ["rough r²SCAN relaxations of a search, in our DFT code, 32 runs (168 to 169 atoms): 51 to 1,189 s each on 8 vCPUs (AMD EPYC, Intel Xeon).", "relaxations with a learned potential, and not DFT, 2 runs (169 atoms): 6 to 8 s each on one shared H100.", "r²SCAN relaxation and single point, in our DFT code, 7 runs (168 to 169 atoms): 197 to 287 s each on 8 vCPUs (AMD EPYC).", "single points in HSE06, DD-PBE0, HISS, with the search for lower states, in our DFT code, 3 runs (169 atoms): 43 to 58 s each on one H100.", "HSE06 relaxation and single point, in our DFT code, 2 runs (169 atoms): 25 to 30 s each on one H200.", "r²SCAN force constants by finite differences, in our DFT code, 3 runs (169 atoms): 247 to 486 s each on 8 vCPUs (AMD EPYC, Intel Xeon).", "the molecule H₂ in each method, in our DFT code (2 atoms): 179 s on 8 vCPUs (AMD EPYC).", "rough r²SCAN relaxations of a search, in our DFT code, 27 runs (168 to 169 atoms): 223 to 1,701 s each on 4 vCPUs (AMD EPYC, Intel Xeon).", "HSE06 relaxation and single point, in our DFT code, 2 runs (168 to 169 atoms): 25 to 27 s each on one H100.", "single points in HSE06, DD-PBE0, HISS, with the search for lower states, in our DFT code (168 atoms): 53 s on one H200.", "single points in r²SCAN, HSE06, DD-PBE0, HISS, with the search for lower states, in our DFT code (168 atoms): 136 s on one H200.", "single points in HSE06, with the search for lower states, in our DFT code (168 atoms): 36 s on one H200."]}